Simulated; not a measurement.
{"property": "core-level binding energies and their shifts (XPS)", "surface": "Si(100)-(2×1), with one OH and one H on each dimer, and every OH on the same side of the row", "species": "S (sulfur atom), adsorbed whole. It is bonded to 2 Si of the surface. Within the slab 1 Si–Si bond opened.", "structure_from": "r²SCAN+rVV10 in our DFT code relaxed it, after a search with a learned potential. It's the lowest structure found in which the adsorbate stays whole, and its reactions, which may lead lower, weren't searched for. In that functional it lies at -4.66 eV from the clean slab and the free adsorbate.", "series": ["Core levels after adsorption of single atoms on Si(100)-(2×1), with one OH and one H on each dimer, and every OH on the same side of the row, changing the element", "Core levels after adsorption of S on Si(100), changing how the surface is ended"], "slab": "The slab was cut from the bulk crystal, with 7 atomic layers and an H-capped back. The lowest 2 layers and their H are held. The best arrangements from annealing with the learned potential PET-MAD-S were at most 0.01 eV lower in DFT. Here its cell has 56 Si, 24 H, 4 O and S in all, on 1.18 nm², which makes 0.85 of the added species per nm². The clean face is metastable, as a rearranged form of a slab of 84 atoms lies about 0.8 eV lower in r²SCAN+rVV10.", "definition": "A binding energy is the energy that takes one electron out of that atom's core shell, with the other electrons relaxed and the nuclei held, as in the main line of an X-ray photoelectron spectrum (XPS). It counts from the clean face's vacuum level, with the substrate's own lines held where they are on the clean face, as spectra are aligned in practice. A measured spectrum counts from the sample's Fermi level, and so lies several eV lower, so it's the distances between the lines here, the substrate's included, that compare with one. A shift is this line less the other, so that a positive one is a higher binding energy. Its initial-state part is the change in the depth of the shell's Kohn–Sham level without a hole, and its final-state part is the rest, which is negative where the hole is better screened. Satellites, multiplets and vibrations are left out.", "method": "Plane-wave PAW DFT in VASP 6.6.1, in r²SCAN, HSE06 and PBEsol, all on that one structure, with a cutoff of 450 eV, real-space projectors, Gaussian smearing of 0.05 eV, a shifted 2×2 mesh, and the Coulomb kernel cut off across the vacuum. The PAW files are Si_GW, H, O and S_GW. Each energy is the difference of two self-consistent total energies, with and without the hole (ΔSCF). The hole is spherical and has no spin, and the rest of the core is frozen. The runs have no spin. The electron leaves the slab. Our own classical correction turns the thin slab, with a hole in every cell, into a thick solid with one hole. It treats the hole as a charge in a layered dielectric (after Komsa and Pasquarello, Phys. Rev. Lett. 110, 095505, 2013), whose permittivity is the slab's own answer to a field in r²SCAN. With a hole the bands' fillings are held, with few or no empty bands, so VASP's warnings of too few bands and of their order are expected. The energy is minimised until a step gains under 3 meV, or for at most 16 steps (twice, if those still gain over 30), in PBEsol from the ground state's orbitals, and then in each other functional from the last one's. That aims at the state which grows out of the ground state, though where the hole pulls an empty level down, electrons can drift into it. HSE06 took one point of that mesh, plus r²SCAN's change from there to the whole mesh. Charges are Bader's, from critic2, and count the hole's own. They're only a rough guide to a shift, since a hole makes its atom's basin swell, and the border between two atoms of one element moves easily. So a species' gain of Bader electrons overstates what the hole draws from the slab, most of all where its atom is bonded to the surface. A bond here is a distance within about 0.4 Å of the sum of two covalent radii.", "scale": "The calculation gives only differences, so each functional is made to match one measured line of each element, which no shift depends on: S 2p3/2 at 170.2 eV in H2S gas (as given by Jolly, 1980); Si 2p3/2 at 107.1 eV in SiH4 gas (our estimate from the 107.3 eV that Ozaki et al., 2016 give for Si 2p, which we take for the doublet's centre).", "known_errors": "Our lab check was on bare and ended faces of Si, Ge, diamond and SiC, small organic molecules on Si and Ge, and bare III–V faces. r²SCAN missed 31 measured shifts between two lines of one element in one sample by 0.12 eV on average, or 25% of their mean size (HSE06 by 0.12 eV and PBEsol by 0.14 eV), and by 0.6 at most, and had the right sign in 24 of the 25 of 0.2 eV or more. It missed 6 distances between lines of unlike elements by 0.17 eV on average, or 0.06% (HSE06 by 0.16 eV and PBEsol by 0.24 eV), and by 0.3 at most. In a change of those from one species or surface to another it missed by 0.23 eV, or 25% of the changes' mean size. That met our own marks. It had no case like this one, with such a species on this sort of substrate, so these values' errors may be larger. On the molecules by which we chose the PAW files, r²SCAN's shifts differed on average from those of all-electron PySCF, whose whole core relaxes, by 0.29 eV for S (6%; 6 molecules; 0.05 eV in the final-state part alone) and 0.18 eV for Si (7%; 6 molecules; 0.11 eV in the final-state part alone). In tests on a few insulators and semiconductors, a line moved by 0.03 eV on average and 0.16 at most with the holes twice as far apart, at the same coverage (21 holes, in PBEsol); by 0.03 eV on average and 0.10 at most with a thicker slab (9 holes, in PBEsol); by 0.01 eV on average and 0.08 at most with a finer k-mesh (15 holes, in PBEsol); by 0.03 eV on average and 0.13 at most with a cutoff of 600 eV and exact projectors (9 holes, in r²SCAN). No shift of a surface species from a free molecule was checked against measurements, and such a one also has the error of the face's vacuum level. The lines are for this coverage, and include the field of the species in the other cells. In three PBEsol tests outside metals, a quarter of the coverage moved a line by 0.14 to 0.37 eV, or 14 to 27% of the species' change to the vacuum level. A line also depends on its structure: bonds 0.02 Å shorter moved one molecule's Hf 4f by 0.22 eV.", "substrate": {"about": "Its own lines are of a hole on one atom near the clean slab's middle, which is only 6 Å under its outermost atoms, moved by their initial-state shifts to the mean of that element's atoms there.", "binding_energy_eV": {"Si 2p3/2": {"r²SCAN": 103.57, "HSE06": 103.68, "PBEsol": 103.71}}, "standard_deviation_of_those_atoms'_levels_in_r²SCAN_eV": {"Si": 0.15}, "electronic_permittivity_in_the_slab's_middle_in_r²SCAN": 11.3, "change_of_the_vacuum_level_from_the_clean_face's_in_r²SCAN_eV": 0.13}, "lines": [{"line": "S 2p3/2", "atom": "S1", "which_is": "S, bonded to 2 Si of the surface", "atoms_like_it_with_itself": 1, "bond_lengths_ang": {"surface Si": [2.16, 2.17]}, "height_over_the_clean_face's_outermost_heavy_atom_ang": -0.1, "binding_energy_eV": {"r²SCAN": 166.25, "HSE06": 166.26, "PBEsol": 166.28}, "shifts": [{"from": "free H2S's S bonded to 2 H", "eV": {"r²SCAN": -3.95, "HSE06": -3.94, "PBEsol": -3.92}, "initial-state_part_in_r²SCAN_eV": -0.5, "final-state_part_in_r²SCAN_eV": -3.45}], "in_r²SCAN": {"bader_charge_without_and_with_the_hole_e": [-1.32, -0.79], "species'_gain_of_bader_electrons_with_the_hole": 0.47, "correction_for_the_hole's_images_already_included_eV": 2.45}}, {"line": "Si 2p3/2", "atom": "Si2", "which_is": "surface Si bonded to O and 2 Si, and to S of the species", "atoms_like_it_with_itself": 1, "bond_lengths_ang": {"O": [1.66], "Si": [2.35, 2.35], "species S": [2.17]}, "height_over_the_clean_face's_outermost_heavy_atom_ang": -1.4, "binding_energy_eV": {"r²SCAN": 105.06, "HSE06": 105.16, "PBEsol": 105.04}, "shifts": [{"from": "the substrate's own line", "eV": {"r²SCAN": 1.49, "HSE06": 1.48, "PBEsol": 1.33}, "initial-state_part_in_r²SCAN_eV": 0.93, "final-state_part_in_r²SCAN_eV": 0.56}], "in_r²SCAN": {"bader_charge_without_and_with_the_hole_e": [1.41, 0.37], "correction_for_the_hole's_images_already_included_eV": 2.37}}, {"line": "Si 2p3/2", "atom": "Si3", "which_is": "surface Si bonded to H and 2 Si, and to S of the species", "atoms_like_it_with_itself": 1, "bond_lengths_ang": {"H": [1.49], "Si": [2.35, 2.35], "species S": [2.16]}, "height_over_the_clean_face's_outermost_heavy_atom_ang": -1.4, "binding_energy_eV": {"r²SCAN": 104.46, "HSE06": 104.55, "PBEsol": 104.48}, "shifts": [{"from": "the substrate's own line", "eV": {"r²SCAN": 0.89, "HSE06": 0.87, "PBEsol": 0.77}, "initial-state_part_in_r²SCAN_eV": 0.44, "final-state_part_in_r²SCAN_eV": 0.45}], "in_r²SCAN": {"bader_charge_without_and_with_the_hole_e": [1.28, -0.06], "correction_for_the_hole's_images_already_included_eV": 2.37}}], "agreement_of_the_functionals": {"shifts_whose_sign_they_agree_on": 3, "shifts_whose_sign_they_disagree_on": 0, "their_mean_span": "0.10 eV, or 5% of the shifts' mean size"}, "clean_face's_top_atoms'_binding_energies_in_r²SCAN_eV": ["Si bonded to O and 3 Si, 1.5 Å deep: 104.55", "Si bonded to H and 3 Si, 1.5 Å deep: 103.77", "Si bonded to 4 Si, 2.8 Å deep: 103.48"], "structure": {"about": "In Å, with z along the outward normal. The atoms with lines are numbered, and the rest of the species and the slab's nearest atoms follow.", "cell_ang": [[10.872, 0.0, 0.0], [0.0, 10.872, 0.0], [0.0, 0.0, 22.0]], "atoms": ["S1 0.00 0.00 0.00", "Si2 -1.21 1.25 -1.28", "Si3 1.25 -1.21 -1.28", "H 2.05 -2.00 -0.30", "O -2.16 2.11 -0.23", "H -1.72 2.79 0.29", "Si 0.09 2.70 -2.61", "Si -0.03 -2.66 -2.60", "Si 2.71 0.09 -2.59", "Si -2.67 -0.04 -2.59"]}, "run_times": ["the ground state of a slab in VASP, in PBEsol and then r²SCAN, with its answer to a field (85 atoms): 589 s on 16 vCPUs (AMD EPYC).", "the ground state of a slab in VASP, in PBEsol and then r²SCAN and then HSE06 (85 atoms): 381 s on 16 vCPUs (Intel Xeon).", "a core hole of a slab in VASP, in PBEsol and then r²SCAN, 3 runs (85 atoms): 230 to 360 s each on 16 vCPUs (AMD EPYC).", "a core hole of a slab in VASP, in PBEsol and then r²SCAN and then HSE06, 3 runs (85 atoms): 340 to 979 s each on 16 vCPUs (AMD EPYC, Intel Xeon)."]}